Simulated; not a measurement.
{"formula": "FeCoZnGe", "space_group": "I-4m2", "property": "plasma frequency and Fermi velocity", "method": {"name": "r²SCAN", "program": "The DFT code and BoltzTraP2 26.3.1", "known_error": "In our tests on 28 metals, its plasma frequencies missed the measured ones by 13% in the median and were mostly too high, most of all in the magnets Fe and FeSn, at 1.7 and 2.6 times the measured."}, "notes": ["BoltzTraP2 interpolated the bands from 196 irreducible k-points. The sums over the Fermi surface are at 300 K, without spin–orbit coupling. The plasma frequency is Drude's, unscreened. All electrons are taken to have one mean free path λ, which isn't calculated. Correlations that make electrons heavier are left out.", "These are the figures of the magnetic order that is given, and can change much with that order.", "The remaining notes are on the crystal's structure and ground state.", "r²SCAN puts the magnetic metals Cr, Fe and Co too low in energy beside many of their compounds, so one that has been made can seem unstable, most of all where that element is among its competing phases.", "r²SCAN can give a metal moments that are too large, or that the real one lacks, and can choose the wrong order."], "values": {"plasma_frequency_eV": 2.72, "rms_fermi_velocity_1e5_m_per_s": 3.0, "resistivity_times_mean_free_path_1e-16_ohm_m2": 22.7, "lowest_plasma_frequency_eV": 2.7, "highest_plasma_frequency_eV": 2.73, "resistivity_times_mean_free_path_along_best_axis_1e-16_ohm_m2": 20.7, "resistivity_times_mean_free_path_along_worst_axis_1e-16_ohm_m2": 28.4}, "structure": {"cell": {"a": 3.892, "c": 6.359}, "sites": [["Fe", "2a", 0, 0, 0], ["Co", "2b", 0, 0, 0.5], ["Zn", "2c", 0, 0.5, 0.25], ["Ge", "2d", 0, 0.5, 0.75]], "relaxed_in": "r²SCAN", "starting_structure": "a calculated one from the Open Quantum Materials Database"}, "ground_state": {"method": "r²SCAN", "program": "dft", "energy_above_hull_meV_per_atom": 181, "magnetic_order": "antiferromagnetic"}, "notes_on_the_results": {"notes": ["The plasma frequency is 2.73 eV in the ab plane and 2.70 along c, with a root mean square of 2.72. On their own k-mesh, these sums have 0.38 states per eV and atom at the Fermi level.", "The resistivity times λ is 20.7 × 10⁻¹⁶ Ω m² in the ab plane and 28.4 along c, with a harmonic mean of 22.7.", "The remaining notes are on the crystal's structure and ground state.", "The crystal's relaxation began in space group F-43m with 4 atoms in the primitive cell, and didn't keep that symmetry."]}, "run_times": {"this_property": ["r²SCAN single point with band energies, 3 runs (8 atoms, 968 k-points, spin-polarised): from 21 s (bands at 84 k-points) to 45 s (bands at 320 k-points) on 16 vCPUs (Intel Xeon), summing to 92 s.", "BoltzTraP2, band interpolation and Boltzmann transport, 2 runs (8 atoms, 12 bands): 4 s (84 irreducible k-points) and 5 s (196 irreducible k-points) on 4 vCPUs (AMD EPYC).", "Together these used 25 vCPU-minutes."]}}